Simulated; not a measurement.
{"formula": "ReB2", "space_group": "P6_3/mmc", "property": "sound speeds, the Debye temperature, and rough estimates of the thermal conductivity", "method": {"name": "Christoffel's equation for sound, starting from the crystal as relaxed in r²SCAN+D3", "program": "dft", "run_in": "r²SCAN+D3", "by_quantity": ["Debye temperature, longitudinal speed of sound, transverse speed of sound: r²SCAN+D3, from the elastic constants"], "in_general": "The elastic constants, from strained cells in the ground state's own method, give the speeds and the Debye temperature. Cahill's model gives the conductivity of a glass, and Slack's formula a rough one for the crystal, with no scattering calculated and the anharmonicity guessed from Poisson's ratio. In our test on 51 measured crystals, with r²SCAN's elastic constants, Slack's was typically off by a factor of 2.6, either way. The ground state's own program gives the stresses. Our own scripts fit the elastic constants to them, and apply the published formulas."}, "structure": {"cell": {"a": 2.893, "c": 7.444}, "sites": [["Re", "2c", "1/3", "2/3", 0.25], ["B", "4f", "1/3", "2/3", 0.548]], "relaxed_in": "r²SCAN+D3", "starting_structure": "a measured one from the Crystallography Open Database"}, "values": {"longitudinal_sound_speed_of_a_polycrystal_in_km/s": 7.7, "shear_sound_speed_of_a_polycrystal_in_km/s": 4.82, "Debye_mean_of_the_sound_speeds_in_km/s": 5.28, "highest_sound_speed_in_any_direction_in_km/s": 9.26, "lowest_sound_speed_in_any_direction_in_km/s": 4.52, "acoustic_impedance_of_a_polycrystal_in_MRayl": 98.5, "Debye_temperature_from_the_elastic_constants_in_K": 756, "least_lattice_thermal_conductivity_at_300_K_by_Cahill's_model_in_W/(m_K)": 1.62, "lattice_thermal_conductivity_at_300_K_by_Slack's_formula_in_W/(m_K)": null}, "notes_on_the_results": {"notes": ["Sound, from the elastic constants by the DFT code's r²SCAN+D3: in a polycrystal 7.70 km/s lengthwise and 4.82 in shear, from a bulk modulus of 361 GPa, a shear modulus of 298 GPa and a density of 12.80 g/cm³. Its acoustic impedance is 98.5 MRayl.", "The three waves' speeds in km/s are 7.33, 4.72 and 4.52 along a; 9.26, 4.72 and 4.72 along c. Over all directions they range from 4.52 to 9.26.", "Debye temperature: 756 K, from a mean speed of 5.28 km/s, which is over the single crystal's directions and weights the slowest waves most.", "Cahill's model gives 1.62 W/(m K) at 300 K for the conductivity that its lattice would have as a glass, which is roughly the least that it could have.", "In r²SCAN+D3 it is a metal, whose electrons carry and scatter heat, so Slack's estimate is left out."]}, "run_times": {"this_calculation": ["r²SCAN+D3 relaxation in a fixed cell for the elastic constants, 4 runs (6 atoms, 4,761 k-points): from 5 s (3 steps) to 66 s (4 steps) on 16 vCPUs, summing to 1.8 min."]}}